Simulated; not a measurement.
{"formula": "Ag3TaTe4", "space_group": "P-43m", "property": "Bader charges", "method": {"name": "r²SCAN+rVV10, with Bader's analysis of the density", "program": "our DFT code", "known_error": "In our tests on over 100 crystals, our DFT code's and VASP's mean charges of an element differed by 0.01 e in the median, and by about 0.3 e at most, in perchlorates, where our DFT code's match a calculation with all the electrons."}, "notes": ["A Bader charge is not an oxidation state: in a salt it's usually smaller, and in an alloy it also counts how the atoms share the space.", "Our own script averages the atoms' charges, and gives any maximum of the density on a bond between two like atoms of a non-metal or metalloid to those atoms.", "The values leave out spin–orbit coupling.", "The remaining notes are on the crystal's structure and ground state.", "r²SCAN+rVV10 puts Cu's and Ag's filled d levels too high, so such a compound's gap is typically 0.6 to 1.1 eV too narrow, and can close.", "With spin–orbit coupling a gap in r²SCAN+rVV10 is usually too narrow, so it needn't be nearer the real one than the gap without."], "values": {"mean_charges_e": {"Ag": 0.05, "Ta": 1.4, "Te": -0.39}, "mean_basin_volumes_Å3": {"Ag": 23.6, "Ta": 17.6, "Te": 42.0}}, "structure": {"cell": {"a": 6.353}, "sites": [["Ag", "3c", 0, 0.5, 0.5], ["Ta", "1b", 0.5, 0.5, 0.5], ["Te", "4e", 0.2548, 0.2548, 0.2548]], "relaxed_in": "r²SCAN+rVV10", "starting_structure": "a calculated one from the Alexandria database"}, "ground_state": {"method": "r²SCAN+rVV10", "program": "our DFT code", "energy_above_hull_meV_per_atom": 0, "magnetic_order": "none"}, "run_times": {"this_property": ["Our DFT code, r²SCAN+rVV10 single point with Bader charges (8 atoms, 256 k-points): 19 s on 4 vCPUs (AMD EPYC)."]}}